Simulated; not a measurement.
{"formula": "AgFe2Cl8", "space_group": "C2/m", "property": "refractive index and optical absorption", "method": {"name": "r²SCAN+U+rVV10 by independent particles, moved to HSE06's gap, without excitons, local fields, phonons or spin–orbit coupling", "program": "dft", "known_error": "We have no test on magnets, and in our tests on 54 other crystals with direct gaps over 1.2 eV, it missed the refractive index measured below the gap by 3% on average."}, "notes": ["HSE06 can hold up moments and open a false gap in a compound that is really a metal, as many with one d electron or a mixed valence are.", "The onsets share the error of HSE06's gap. In our tests on 44 magnetic insulators of 3d metals, HSE06 missed the measured gap, mostly an edge of absorption, by 0.7 eV on average, and was usually too wide.", "The remaining notes are on the crystal's structure and ground state.", "r²SCAN+U+rVV10 can choose the wrong magnetic order, or give one to a crystal that really has none."], "caution": "Some of these results are doubtful; see the notes after them.", "values": {"refractive_index_at_long_wavelengths": 2.17, "electronic_permittivity": 4.71, "refractive_index_at_589_nm": 2.07, "refractive_index_at_589_nm_by_polarisation": {"at 47° from a": 2.05, "along b": 2.02, "at 38° from c": 2.37}, "birefringence_at_long_wavelengths": 0.435, "birefringence_at_589_nm": 0.353, "abbe_number": null, "onset_of_direct_absorption_at_1_per_μm_eV": 1.36, "onset_above_band_gap_eV": 0.15, "onset_of_direct_absorption_at_10_per_μm_eV": 1.5, "direct_absorption_at_589_nm_per_μm": 18, "efficiency_of_an_ideal_solar_cell_0.5_μm_thick_by_direct_absorption_percent": 27.5}, "structure": {"cell": {"a": 12.533, "b": 7.483, "c": 6.125, "beta": 99.13}, "sites": [["Ag", "2a", 0, 0, 0], ["Fe", "4i", 0.1816, 0, 0.6367], ["Cl", "4i", 0.1672, 0, 0.2635], ["Cl", "4i", 0.3534, 0, 0.743], ["Cl", "8j", 0.0977, 0.2325, 0.7554]], "relaxed_in": "r²SCAN+U+rVV10 (U = 2.5 eV on Fe)", "starting_structure": "a calculated one from the Alexandria database"}, "ground_state": {"method": "r²SCAN+U+rVV10", "program": "dft", "energy_above_hull_meV_per_atom": 72, "magnetic_order": "antiferromagnetic"}, "notes_on_the_results": {"notes": ["Every transition is moved up by 0.81 eV, which makes the least direct gap 1.24 eV, as in HSE06. The band gap in HSE06 is 1.21 eV, and without phonons nothing is absorbed between the two.", "The transition across r²SCAN+U+rVV10's least direct gap is forbidden or nearly so: its Kane energy 2|p|²/m is under 0.01 eV. No transition at that point up to 3.0 eV higher has a mean Kane energy of 1 eV.", "Some polarisation reaches 1 per μm at 1.35 eV, and at 1.50 eV all of them do, a spread of 0.15 eV. The first polarisation lies along b and the last perpendicular to the ab plane, 90° apart.", "Up to 8 eV, the mean ε₂, smoothed by 0.1 eV, has 6 peaks, of which the lowest in energy and the most prominent are 3.2 at 1.9 eV, 3.3 at 3.5 eV, 3.5 at 3.9 eV and 1.4 at 7.3 eV.", "Light of 589 nm lies above the direct gap, so the index there is the real part of a complex one, which we haven't tested and which can change fast with the wavelength. The mean index doesn't rise from 656 nm to 486, where it is 2.09 and 1.87, so it has no Abbe number.", "Sunlight (AM1.5G) offers 39.6 mA/cm² above the band gap of 1.21 eV, of which a film 500 nm thick on a mirror, with no reflection at its front, absorbs 32.8. With only the radiative loss of a perfect absorber with that gap, a film's efficiency would be 27.5%. That is as uncertain as the absorption near the edge.", "The shift exceeds the gap that it corrects, so the strength of the absorption near the edge is uncertain. Where that absorption is strong, the index is uncertain too, even at long wavelengths. In a magnet one shift for all transitions is crude, and those within an ion's own shell, which colour many such crystals, are missing. Local fields would lower the index and the absorption most for light polarised perpendicular to its chains.", "The remaining notes are on the crystal's structure and ground state.", "The crystal has moments on Ag, which has no U, and in our tests on such compounds the gap in r²SCAN+U+rVV10 was typically a third of HSE06's."]}, "run_times": {"this_property": ["HSE06 single point with band energies (22 atoms, 18 k-points, bands at 7 k-points, spin-polarised): 57 s on 32 vCPUs (Intel Xeon).", "r²SCAN+U+rVV10 single point with independent-particle optics (22 atoms, 72 k-points, 230 bands, k·p interpolation between the k-points, spin-polarised): 73 s on 16 vCPUs (AMD EPYC).", "r²SCAN+U+rVV10 single point with independent-particle optics (22 atoms, 72 k-points, 1 k-point for the optics, 48 empty bands, spin-polarised): 42 s on 16 vCPUs (AMD EPYC).", "Together these used 61 vCPU-minutes."]}}